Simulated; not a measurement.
{"formula": "Sr2ZnP2", "space_group": "Cmc2_1", "property": "point defect", "of": {"defect": "Li on Zn's site"}, "method": {"name": "DD-RSH-CAM supercell at one k-point, with the atoms held where r²SCAN+rVV10 left them after a search in PBEsol, and corrected for its size", "program": "VASP 6.6.1, with our DFT code for the band gap and the permittivities, and pydefect 0.10.1 for the correction", "known_error": "Four deep acceptors' levels were 0.4 to 1.2 eV deeper than measured."}, "notes": ["Charges from +1 to −1 were calculated, in a supercell of 50 atoms whose images lie 11.1 Å apart. There, at one mean-value k-point, away from Γ, VASP relaxed ten defect structures with PBEsol, and then, with r²SCAN+rVV10, the best at each charge that the defect held. A relaxation stops, often at its first step in the second functional, once it is predicted to gain under 4 meV more in the first or 8 meV in the second, and that gain is counted. One that runs out of steps may have up to 50 meV left. The size correction (after Kumagai and Oba) uses a static permittivity of 14.3 to 18.2 by axis.", "Only the nearest neighbours are listed, so longer bonds may be left out.", "A shallow level's depth isn't the hybrid's own, since the model takes its mass and permittivity from the study in r²SCAN.", "The remaining notes are on the crystal's structure and ground state.", "The gap in r²SCAN+rVV10 is typically 20 to 30% too narrow, by our tests."], "structure": {"cell": {"a": 4.197, "b": 16.093, "c": 7.395}, "sites": [["Sr", "4a", 0, 0.0348, 0], ["Sr", "4a", 0, 0.2064, 0.3281], ["Zn", "4a", 0, 0.4054, 0.1412], ["P", "4a", 0, 0.165, 0.7215], ["P", "4a", 0, 0.4385, 0.7982]], "relaxed_in": "r²SCAN+rVV10", "starting_structure": "a calculated one from the Alexandria database"}, "values": {"host_band_gap_eV": 1.67, "stable_charges": [0, -1], "transition_levels": [{"charges": "0/-1", "above_valence_band_eV": 0.02, "below_conduction_band_eV": 1.65, "kind": "shallow acceptor"}]}, "ground_state": {"method": "r²SCAN+rVV10", "program": "our DFT code", "energy_above_hull_meV_per_atom": 0, "magnetic_order": "none"}, "notes_on_the_results": {"notes": ["VASP then ran DD-RSH-CAM on two of the defect's structures and on the perfect cell, with the atoms held. Those are the states that were stable in r²SCAN or might become so, and the hybrid hasn't tested any other charge. The valence-band top is the perfect cell's highest level, moved by r²SCAN's step from its k-point to the true top, and the gap of 1.7 eV is DD-RSH-CAM's by our DFT code. DD-RSH-CAM's share of exact exchange falls from 100% at short range to 12% at long range, which is the inverse of the crystal's electronic permittivity, and is half way between at 0.4 Å.", "As the Fermi level rises through the gap, the defect's charge goes from 0 to −1. (0/−1) is shallow: no deeper state of its hole was found, and a hydrogen-like model with a calculated band mass of 0.43 free-electron masses binds it by roughly 0.021 eV. No positive state was found to be stable in the gap.", "Counting from the valence-band top, the study from r²SCAN+rVV10's energies, in HSE06's gap of 1.5 eV, has (0/−1) shallow, about 0.021 eV from the valence-band top by a hydrogen-like model.", "At a charge of −1, it has 4 P at 2.54 to 2.86 Å, where Zn had 4 P at 2.46 to 2.77 Å."]}, "run_times": {"this_property": ["Our DFT code, r²SCAN DFPT permittivity and Born charges with their ground state (10 atoms, 120 k-points, 540-point k-mesh for the density and further k-points of its own for the field's response): 64 s on 16 vCPUs (AMD EPYC).", "Our DFT code, RPA@r²SCAN dielectric matrix at one q-point with its ground state (10 atoms, 4 k-points, 1,042 empty bands, 150 eV screening cutoff): 33 s on 16 vCPUs (Intel Xeon).", "Our DFT code, DD-RSH-CAM single point (10 atoms, 80 k-points): 68 s on 16 vCPUs (Intel Xeon).", "Our DFT code, r²SCAN single point, 2 runs (10 atoms): 15 s (160 k-points) and 18 s (48 k-points) on 4 vCPUs (AMD EPYC).", "Our DFT code, r²SCAN single point with band energies, 2 runs (10 atoms, 48 k-points): 11 s (bands at 8 k-points) and 24 s (bands at 66 k-points) on 4 vCPUs (AMD EPYC).", "Our DFT code, HSE06 single point (10 atoms, 80 k-points): 48 s on 16 vCPUs (AMD EPYC).", "Our DFT code, r²SCAN single point with band energies (10 atoms, 80 k-points, bands at 4 k-points): 19 s on 4 vCPUs (Intel Xeon).", "Our DFT code, r²SCAN DFPT Γ-point phonons, permittivity and Born charges with their ground state (10 atoms, 120 k-points, 540-point k-mesh for the density and further k-points of its own for the field's response): 68 s on 16 vCPUs (AMD EPYC).", "pydefect, finite-size charge corrections, 12 runs: 1 to 3 s each on 4 vCPUs, summing to 24 s.", "Its runs, timed or not, include those on the perfect crystal, and the semilocal search for the defect's structures."]}}